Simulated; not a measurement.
{"formula": "Mg2CrSbO6", "space_group": "P2_1/m", "property": "dielectric response", "method": {"name": "r²SCAN+U (U = 1 eV on Cr) finite displacements for the vibrations and the Born charges, by forces and Berry phases, and HSE06 perturbation theory for the electronic permittivity, at 0 K, in its magnetic order", "program": "dft", "known_error": "In our tests of this method on magnetic insulators in which HSE06 gave a value, most of them with a U, the electronic permittivity was typically 5% from the measured one (12 crystals, whose mean errors reached 10%), and the static one typically 7% (15, many measured at room temperature, whose mean errors reached 21%)."}, "notes": ["Perturbation theory here doesn't take r²SCAN with spin, so the electronic permittivity is HSE06's, on the same structure.", "The indices and the reflectance, at normal incidence, hold well below the gap and above the vibrations, and the polarisability is by Clausius and Mossotti's relation. A single permittivity is a mean over directions, and the single index and the reflectance follow from the mean electronic permittivity. The principal indices are listed lowest first, and the birefringence is their spread.", "Tensors have x along a and y in the plane of a and b, and a Born tensor is that of the atom at its site's listed position, with a row for each direction of the field. An element's sites are numbered in the structure's order.", "The listed frequencies are harmonic, at Γ and transverse, with each degenerate set given once, and a negative one is imaginary. Stability away from Γ wasn't calculated.", "The values leave out spin–orbit coupling.", "The remaining notes are on the crystal's structure and ground state.", "In our tests on oxides, the gap in r²SCAN with a U missed measured ones by 0.5 eV on average, and was about as often too wide as too narrow.", "r²SCAN+U can choose the wrong magnetic order, or give one to a crystal that really has none."], "caution": "The crystal's structure or ground state is in some doubt; see the notes after the results.", "values": {"static_permittivity": null, "electronic_permittivity": 3.93, "ionic_permittivity": null, "refractive_index": 1.98, "principal_refractive_indices": [1.962, 1.975, 2.012], "birefringence": 0.05, "reflectance_below_the_gap": 0.109, "electronic_polarisability_Å3_per_formula_unit": 12.0, "static_permittivity_tensor": null, "electronic_permittivity_tensor": [[3.86, 0, 0.02], [0, 4.05, 0], [0.02, 0, 3.89]], "born_charges_e": [{"site": "Mg1", "mean": 2.18, "tensor": [[2.16, 0, -0.03], [0, 2.25, 0], [-0.19, 0, 2.14]]}, {"site": "Mg2", "mean": 2.19, "tensor": [[2.14, 0, 0.03], [0, 2.23, 0], [0.22, 0, 2.21]]}, {"site": "Cr", "mean": 3.33, "tensor": [[3.21, 0.48, 0.31], [-0.5, 3.45, -0.42], [-0.37, -0.07, 3.35]]}, {"site": "Sb", "mean": 4.9, "tensor": [[4.83, -0.51, -0.41], [0.64, 5.0, -0.23], [0.51, 0.11, 4.88]]}, {"site": "O1", "mean": -2.19, "tensor": [[-1.83, 0, 0.01], [0, -3.1, 0], [-0.17, 0, -1.65]]}, {"site": "O2", "mean": -2.11, "tensor": [[-1.6, 0, -0.04], [0, -3.3, 0], [0.08, 0, -1.42]]}, {"site": "O3", "mean": -2.06, "tensor": [[-2.14, -0.05, -0.59], [-0.04, -1.61, -0.12], [-0.66, -0.19, -2.43]]}, {"site": "O4", "mean": -2.1, "tensor": [[-2.31, -0.05, 0.66], [-0.11, -1.65, -0.01], [0.61, -0.04, -2.32]]}], "infrared_active_frequencies_cm-1": [-105, 106, 147, 185, 189, 192, 213, 217, 235, 241, 266, 293, 303, 326, 334, 339, 359, 373, 415, 427, 447, 461, 468, 481, 498, 517, 551, 585, 607, 647, 665, 683, 700], "permittivity_that_each_adds": null, "other_optical_frequencies_cm-1": [118, 167, 192, 242, 257, 280, 295, 321, 354, 358, 382, 423, 428, 473, 508, 516, 537, 541, 555, 611, 636, 679, 744, 751], "highest_polar_longitudinal_frequency_cm-1": 805}, "structure": {"cell": {"a": 5.098, "b": 7.53, "c": 5.301, "beta": 90.35}, "sites": [["Mg", "2e", 0.0186, 0.25, 0.5722], ["Mg", "2e", 0.5006, 0.25, 0.0398], ["Cr", "2a", 0, 0, 0], ["Sb", "2d", 0.5, 0, 0.5], ["O", "2e", 0.6373, 0.25, 0.4308], ["O", "2e", 0.8746, 0.25, 0.9313], ["O", "4f", 0.1829, 0.0696, 0.3184], ["O", "4f", 0.3226, 0.0695, 0.8105]], "relaxed_in": "r²SCAN+U (U = 1 eV on Cr)", "starting_structure": "a calculated one from the Alexandria database"}, "ground_state": {"method": "r²SCAN+U", "program": "dft", "energy_above_hull_meV_per_atom": 92, "magnetic_order": "ferromagnetic", "kind_of_order_is_decided_in_this_method": false}, "notes_on_the_results": {"notes": ["The static permittivity is too unsure to count as a result. A vibration at Γ is imaginary, at 105i cm⁻¹, so in r²SCAN+U the crystal would distort, unless zero-point motion or heat holds it. The ions' response holds only at a minimum. Moving the atoms along the vibration at 105i cm⁻¹ would lower the space group to P2_1. From the electrons and the real vibrations alone, the static permittivity would be 13.4 along b, and from 12.1 to 13.1 in the plane of a and c, with a mean of 12.9. That leaves out a polar vibration that came out imaginary or at zero, so a real crystal's value may be far higher for a field along that vibration's dipole.", "The lowest optical vibration's kinetic energy is 65% O, 22% Mg and 10% Sb, and the highest one's 100% O.", "By site, the lowest vibration's kinetic energy is 34% O3, 30% O4, 11% Mg1, 11% Mg2 and 10% Sb.", "The structure's symmetry forbids piezoelectricity.", "For comparison, the crystal was relaxed again and calculated wholly in PBEsol, with a U of 2.8 eV on Cr. Its volume there is 0.3% larger. Its gap on the k-mesh is then 1.81 eV. That gives a mean electronic permittivity of 4.67 and no firm static one, with the lowest vibration at 105i cm⁻¹. That relaxation, and any run in PBEsol with phonons or Berry phases, count in this record's times, but not in its values.", "The remaining notes are on the crystal's structure and ground state.", "The magnetic order is undecided, since the lowest states are too close to rank with confidence."]}, "run_times": {"this_property": ["r²SCAN+U finite-difference Γ-point phonons with their ground state (20 atoms, 72 k-points, spin-polarised): 7.3 min on 16 vCPUs (Intel Xeon).", "r²SCAN+U single point with Berry-phase polarisation, 35 runs (20 atoms, 144 k-points, spin-polarised): 12 to 57 s each on 16 vCPUs, summing to 19 min.", "HSE06 single point (20 atoms, 24 k-points, spin-polarised): 36 s on 16 vCPUs (Intel Xeon).", "HSE06 DFPT permittivity and Born charges with their ground state (20 atoms, 24 k-points, further k-points of its own for the field's response, spin-polarised): 14 min on 16 vCPUs (Intel Xeon).", "PBEsol+U single point (20 atoms, 48 k-points, spin-polarised): 13 s on 4 vCPUs (AMD EPYC).", "PBEsol+U single point (20 atoms, 200 k-points, spin-polarised): 16 s on 16 vCPUs (AMD EPYC).", "PBEsol+U relaxation (20 atoms, 48 k-points, spin-polarised, 5 steps): 11 s on 16 vCPUs (AMD EPYC).", "PBEsol+U single point with band energies, 2 runs (20 atoms, 200 k-points, spin-polarised): 17 s (bands at 5 k-points) and 22 s (bands at 100 k-points) on 16 vCPUs (AMD EPYC).", "PBEsol+U DFPT Γ-point phonons, permittivity and Born charges with their ground state (20 atoms, 72 k-points, further k-points of its own for the field's response, spin-polarised): 2.4 min on 16 vCPUs (Intel Xeon).", "Together these used 12 vCPU-hours."]}}